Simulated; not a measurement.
{"formula": "BiCoSnO5", "space_group": "C2/c", "property": "infrared spectrum", "method": {"name": "r²SCAN+U (U = 2.3 eV on Co), from the harmonic vibrations at Γ and the Born charges, with those charges from Berry phases, and with the electronic permittivity in HSE06", "program": "dft", "known_error": "In our tests of r²SCAN on 200 measured infrared and Raman lines of 41 crystals, half of the frequencies were within 1.6% and nine in ten within 7%, soft ones worst, but no intensity was compared with a measurement; none of those tests was on a magnet."}, "notes": ["In our tests HSE06's electronic permittivity was 5% below the measured one in MnO, and 7 to 25% below PBEsol+U's in four oxides.", "By symmetry, the optical modes are 9Ag + 12Bg, seen in Raman spectra alone; and 11Au + 13Bu, seen in infrared spectra alone.", "Only a few kinds of bond are examined in naming a mode's motion, so it may also stretch others.", "The magnetic order has less symmetry than the atoms, and the modes are averaged over its domains, so any splitting that it causes is left out.", "The lines are at their harmonic, transverse frequencies, and a negative one is imaginary. Stability away from Γ wasn't calculated. Intensities are areas, averaged over directions and for a mole of the formula as it's written. A relative one has the largest as 100, and is null where symmetry forbids the line. Brackets give the direction of the field that is absorbed. Only the main shares of the kinetic energy are given.", "The values leave out spin–orbit coupling.", "The remaining notes are on the crystal's structure and ground state.", "In our tests on oxides, the gap in r²SCAN with a U missed measured ones by 0.5 eV on average, and was about as often too wide as too narrow.", "r²SCAN+U can choose the wrong magnetic order, or give one to a crystal that really has none."], "caution": "Some of these results are doubtful; see the notes after them.", "structure": {"cell": {"a": 6.702, "b": 9.389, "c": 7.379, "beta": 113.16}, "sites": [["Bi", "4e", 0, 0.3247, 0.25], ["Co", "4e", 0, 0.6745, 0.25], ["Sn", "4a", 0, 0, 0], ["O", "4e", 0, 0.0862, 0.25], ["O", "8f", 0.1069, 0.2059, 0.6051], ["O", "8f", 0.1794, 0.4519, 0.931]], "relaxed_in": "r²SCAN+U (U = 2.3 eV on Co)", "starting_structure": "a calculated one from the Alexandria database"}, "values": {"infrared_active_lines": 24, "strongest_line_cm-1": null, "as_calculated_for_the_unstable_structure": {"strongest_line_cm-1": 483, "its_intensity_km_per_mol": 912, "total_intensity_km_per_mol": 8162, "highest_polar_longitudinal_frequency_cm-1": 736, "lines": [{"frequency_cm-1": -127, "symmetry": "Bg", "relative_intensity": null, "raman_active": true, "kinetic_energy": "O 93%"}, {"frequency_cm-1": -118, "symmetry": "Bu (⊥ b)", "relative_intensity": 80, "raman_active": false, "kinetic_energy": "O 46%, Bi 41%"}, {"frequency_cm-1": -30, "symmetry": "Bg", "relative_intensity": null, "raman_active": true, "kinetic_energy": "Bi 86%"}, {"frequency_cm-1": 48, "symmetry": "Au (∥ b)", "relative_intensity": 40, "raman_active": false, "kinetic_energy": "O 36%, Bi 32%, Sn 26%"}, {"frequency_cm-1": 61, "symmetry": "Bu (⊥ b)", "relative_intensity": 8, "raman_active": false, "kinetic_energy": "Sn 40%, Bi 40%, O 17%"}, {"frequency_cm-1": 76, "symmetry": "Bg", "relative_intensity": null, "raman_active": true, "kinetic_energy": "Bi 65%, O 18%, Co 18%"}, {"frequency_cm-1": 81, "symmetry": "Ag", "relative_intensity": null, "raman_active": true, "kinetic_energy": "Bi 90%"}, {"frequency_cm-1": 103, "symmetry": "Bg", "relative_intensity": null, "raman_active": true, "kinetic_energy": "O 41%, Bi 32%, Co 28%"}, {"frequency_cm-1": 131, "symmetry": "Bu (⊥ b)", "relative_intensity": 39, "raman_active": false, "kinetic_energy": "Sn 43%, O 33%, Co 19%"}, {"frequency_cm-1": 158, "symmetry": "Bu (⊥ b)", "relative_intensity": 13, "raman_active": false, "kinetic_energy": "O 47%, Co 39%"}, {"frequency_cm-1": 160, "symmetry": "Ag", "relative_intensity": null, "raman_active": true, "kinetic_energy": "O 73%, Co 22%"}, {"frequency_cm-1": 168, "symmetry": "Au (∥ b)", "relative_intensity": 22, "raman_active": false, "kinetic_energy": "Sn 60%, O 29%"}, {"frequency_cm-1": 176, "symmetry": "Bg", "relative_intensity": null, "raman_active": true, "kinetic_energy": "Co 74%, O 19%"}, {"frequency_cm-1": 190, "symmetry": "Bu (⊥ b)", "relative_intensity": 29, "raman_active": false, "kinetic_energy": "Sn 46%, O 31%, Co 18%"}, {"frequency_cm-1": 199, "symmetry": "Bu (⊥ b)", "relative_intensity": 55, "raman_active": false, "kinetic_energy": "O 57%, Co 27%"}, {"frequency_cm-1": 212, "symmetry": "Au (∥ b)", "relative_intensity": 47, "raman_active": false, "kinetic_energy": "O 61%, Sn 22%"}, {"frequency_cm-1": 231, "symmetry": "Ag", "relative_intensity": null, "raman_active": true, "kinetic_energy": "O 60%, Co 40%"}, {"frequency_cm-1": 238, "symmetry": "Bu (⊥ b)", "relative_intensity": 10, "raman_active": false, "kinetic_energy": "O 64%, Sn 31%"}, {"frequency_cm-1": 240, "symmetry": "Au (∥ b)", "relative_intensity": 13, "raman_active": false, "kinetic_energy": "Sn 50%, O 26%, Co 21%"}, {"frequency_cm-1": 254, "symmetry": "Bg", "relative_intensity": null, "raman_active": true, "kinetic_energy": "O 67%, Co 32%"}, {"frequency_cm-1": 257, "symmetry": "Bu (⊥ b)", "relative_intensity": 38, "raman_active": false, "kinetic_energy": "O 64%, Sn 27%"}, {"frequency_cm-1": 267, "symmetry": "Au (∥ b)", "relative_intensity": 4, "raman_active": false, "kinetic_energy": "Sn 59%, O 23%"}, {"frequency_cm-1": 280, "symmetry": "Ag", "relative_intensity": null, "raman_active": true, "kinetic_energy": "O 92%"}, {"frequency_cm-1": 299, "symmetry": "Bg", "relative_intensity": null, "raman_active": true, "kinetic_energy": "O 87%"}, {"frequency_cm-1": 334, "symmetry": "Bu (⊥ b)", "relative_intensity": 46, "raman_active": false, "kinetic_energy": "O 70%, Co 18%"}, {"frequency_cm-1": 342, "symmetry": "Au (∥ b)", "relative_intensity": 40, "raman_active": false, "kinetic_energy": "O 79%"}, {"frequency_cm-1": 348, "symmetry": "Bg", "relative_intensity": null, "raman_active": true, "kinetic_energy": "O 90%"}, {"frequency_cm-1": 375, "symmetry": "Au (∥ b)", "relative_intensity": 19, "raman_active": false, "kinetic_energy": "O 70%, Sn 28%"}, {"frequency_cm-1": 380, "symmetry": "Ag", "relative_intensity": null, "raman_active": true, "kinetic_energy": "O 88%"}, {"frequency_cm-1": 388, "symmetry": "Bu (⊥ b)", "relative_intensity": 53, "raman_active": false, "kinetic_energy": "O 60%, Sn 20%, Co 19%"}, {"frequency_cm-1": 407, "symmetry": "Bg", "relative_intensity": null, "raman_active": true, "kinetic_energy": "O 89%"}, {"frequency_cm-1": 408, "symmetry": "Ag", "relative_intensity": null, "raman_active": true, "kinetic_energy": "O 100%"}, {"frequency_cm-1": 415, "symmetry": "Au (∥ b)", "relative_intensity": 0, "raman_active": false, "kinetic_energy": "O 82%"}, {"frequency_cm-1": 483, "symmetry": "Au (∥ b)", "relative_intensity": 100, "raman_active": false, "kinetic_energy": "O 92%"}, {"frequency_cm-1": 493, "symmetry": "Ag", "relative_intensity": null, "raman_active": true, "kinetic_energy": "O 94%"}, {"frequency_cm-1": 515, "symmetry": "Bg", "relative_intensity": null, "raman_active": true, "kinetic_energy": "O 95%", "motion": "stretches Co–O"}, {"frequency_cm-1": 542, "symmetry": "Bu (⊥ b)", "relative_intensity": 72, "raman_active": false, "kinetic_energy": "O 94%", "motion": "stretches Co–O"}, {"frequency_cm-1": 580, "symmetry": "Bg", "relative_intensity": null, "raman_active": true, "kinetic_energy": "O 91%", "motion": "stretches Co–O"}, {"frequency_cm-1": 595, "symmetry": "Ag", "relative_intensity": null, "raman_active": true, "kinetic_energy": "O 88%", "motion": "stretches Co–O"}, {"frequency_cm-1": 611, "symmetry": "Au (∥ b)", "relative_intensity": 63, "raman_active": false, "kinetic_energy": "O 88%", "motion": "stretches Co–O"}, {"frequency_cm-1": 637, "symmetry": "Bu (⊥ b)", "relative_intensity": 89, "raman_active": false, "kinetic_energy": "O 90%", "motion": "stretches Co–O"}, {"frequency_cm-1": 717, "symmetry": "Bu (⊥ b)", "relative_intensity": 9, "raman_active": false, "kinetic_energy": "O 93%"}, {"frequency_cm-1": 721, "symmetry": "Ag", "relative_intensity": null, "raman_active": true, "kinetic_energy": "O 99%", "motion": "stretches Co–O"}, {"frequency_cm-1": 722, "symmetry": "Au (∥ b)", "relative_intensity": 2, "raman_active": false, "kinetic_energy": "O 97%", "motion": "stretches Co–O"}, {"frequency_cm-1": 751, "symmetry": "Bg", "relative_intensity": null, "raman_active": true, "kinetic_energy": "O 96%"}]}}, "ground_state": {"method": "r²SCAN+U", "program": "dft", "energy_above_hull_meV_per_atom": 133, "magnetic_order": "antiferromagnetic"}, "notes_on_the_results": {"notes": ["The second strongest line, at 637 cm⁻¹, is 89% as strong as the strongest, so a small error could make them change places. No line or strength counts as a value, since the structure is unstable.", "The Born charges, as means over directions and each element's atoms, are 4.93 for Bi, 3.33 for Co, 4.75 for Sn and −2.60 for O. A line's dipole needn't follow from the mean Born charges, since their principal values run from 3.54 to 5.76 for Bi and from −3.60 to −1.53 for O.", "An imaginary frequency means that in r²SCAN+U the crystal would distort along that vibration. Moving the atoms along the vibration at 127i cm⁻¹ would lower the space group to P-1."]}, "run_times": {"this_property": ["r²SCAN+U finite-difference Γ-point phonons with their ground state (32 atoms, 32 k-points, spin-polarised): 41 min on 16 vCPUs (Intel Xeon).", "r²SCAN+U single point with Berry-phase polarisation, 49 runs (32 atoms, 80 k-points, spin-polarised): 51 s to 3.8 min each on 16 vCPUs, summing to 1.7 h.", "HSE06 single point (32 atoms, 12 k-points, spin-polarised): 15 min on 16 vCPUs (Intel Xeon).", "HSE06 DFPT permittivity and Born charges with their ground state (32 atoms, 12 k-points, further k-points of its own for the field's response, spin-polarised): 17 min on 32 vCPUs (Intel Xeon).", "Together these used 51 vCPU-hours."]}}